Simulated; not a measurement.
{"formula": "Mg4Sc3Si8O24", "space_group": "P2", "property": "magnetic moments under pressure", "method": {"name": "r²SCAN, from cells of slightly less and more volume with the shape and atoms relaxed, at 0 K", "program": "dft", "known_error": "In our tests of r²SCAN on three strongly magnetic metals, the net moment's fall with pressure was within 12% of the measured one in two of them, but three times too small in YFe₂, and in 29 crystals whose d ln m/d ln V was 1 or more, another meta-GGA found no magnetic order in half, and typically differed by a factor of two in the rest."}, "notes": ["The remaining notes are on the crystal's structure and ground state.", "Without a U, r²SCAN can turn an insulating oxide or halide with moments into a metal.", "r²SCAN can give a metal moments that are too large, or that the real one lacks, and can choose the wrong order."], "caution": "The crystal's structure or ground state is in some doubt; see the notes after the results.", "values": {"log_moment_slope_with_log_volume": null, "hydrostatic_bulk_modulus_GPa": 111}, "structure": {"cell": {"a": 5.381, "b": 8.882, "c": 9.347, "beta": 90.52}, "sites": [["Mg", "1a", 0, 0, 0], ["Mg", "1a", 0, 0.3635, 0], ["Mg", "1b", 0, 0.876, 0.5], ["Mg", "1c", 0.5, 0.8363, 0], ["Sc", "1b", 0, 0.4865, 0.5], ["Sc", "1c", 0.5, 0.1947, 0], ["Sc", "1d", 0.5, 0.6894, 0.5], ["Si", "2e", 0.1668, 0.1893, 0.7094], ["Si", "2e", 0.1773, 0.6949, 0.7968], ["Si", "2e", 0.3173, 0.518, 0.204], ["Si", "2e", 0.3332, 0.0117, 0.2946], ["O", "2e", 0.0473, 0.5862, 0.1445], ["O", "2e", 0.0653, 0.0828, 0.3505], ["O", "2e", 0.1473, 0.3551, 0.6489], ["O", "2e", 0.154, 0.1881, 0.8845], ["O", "2e", 0.1622, 0.7015, 0.623], ["O", "2e", 0.1829, 0.8509, 0.8804], ["O", "2e", 0.3195, 0.5235, 0.375], ["O", "2e", 0.3184, 0.362, 0.1176], ["O", "2e", 0.3182, 0.8543, 0.379], ["O", "2e", 0.3287, 0.0024, 0.1202], ["O", "2e", 0.4206, 0.105, 0.6572], ["O", "2e", 0.4523, 0.6268, 0.8506]], "relaxed_in": "r²SCAN", "starting_structure": "a calculated one from the Alexandria database"}, "ground_state": {"method": "r²SCAN", "program": "dft", "energy_above_hull_meV_per_atom": 79, "magnetic_order": "ferrimagnetic", "kind_of_order_is_decided_in_this_method": false}, "notes_on_the_results": {"notes": ["With 2% less and more volume (steps of 0.02 in ln V), and the shape and atoms relaxed, in the same magnetic order, the pressure changes by +2.31 and −2.14 GPa, which is a bulk modulus of 111 GPa. Each 1% of volume changes a by 0.26%, b by 0.49% and c by 0.26%, and the angles too.", "The moments are too weak for a slope, at 0.027 μB per atom. From the squeezed cell to the stretched one, the integral of the spin density's size is 0.027, 0.027 and 0.027 μB per atom.", "The remaining notes are on the crystal's structure and ground state.", "The magnetic order is undecided, since the lowest states are too close to rank with confidence.", "The ground state's Fermi level lies about 0.2 eV above a gap of about 5.5 eV, with 1 electron between them for every 39 atoms. A functional without exact exchange, or a high symmetry, can spread out a carrier that the real crystal traps."]}, "run_times": {"this_property": ["r²SCAN relaxation in a fixed cell, 7 runs (39 atoms, 192 k-points, spin-polarised): from 7.3 min (5 steps) to 15 min (7 steps) on 16 vCPUs (Intel Xeon), summing to 74 min."]}}